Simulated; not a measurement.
{"guest": "Sb", "face": "TiSi(210)", "about": "Sb in place of Si, from the face inwards. That bears on whether it gathers at the face of a growing film of TiSi, or is buried in it. The face was cut from the crystal with a = 6.52, b = 3.63, c = 4.99 Å, with Si and Ti outermost.", "method": "Plane-wave PAW DFT in VASP 6.6.1, with its usual datasets at 450 eV. rev-vdW-DF2 made the structures, from the proposals of the learned potential PET-MAD. RPBE, BEEF-vdW and r²SCAN+rVV10 are single points on those, with all lengths scaled to each one's own lattice. The face is an ideal one, in a small cell with no other defect, and energies are electronic unless they say otherwise. The slab is Ti40Si40, 10.6 Å thick with its lowest 24 atoms held, in a cell of 0.97 nm² by 24 Å. Its k-mesh is 2×2 shifted for structures and 3×4 shifted for energies, which are extrapolated from a Gaussian smearing of 0.2 eV, and have a dipole correction. The slab's runs have no spin, and each state was tested for a magnet from one start in rev-vdW-DF2. Against rev-vdW-DF2's, lengths are +1.0% in RPBE, +0.1% in BEEF-vdW, -0.2% in r²SCAN+rVV10. The guest is counted from SbH3 less 3/2 H2, in the gas, and the atom that it replaces from solid Si, which needn't be in equilibrium with this compound.", "search": "One Si atom was replaced in each of 4 of its planes. At each site, PET-MAD relaxed 32 starts up to 1.5 Å off the site, and DFT the lowest one or two that stayed within 2.4 Å of it and left the other atoms on theirs. Any structure in which whole planes of the film had slid was set aside, even if lower, since these values are for the unfaulted film. The guest may be lower between the atoms, on top of the face, or where a neighbour has filled the site, none of which is sought here, and nor is any barrier.", "known_errors": ["Our check against measurements, mostly quoted ones, had only lone atoms in pure metals, with no halogen and only two on a lattice site. It added the interstitials' zero-point energies. For the deepest H's energy against the enthalpy of solution in the bulk, in 14 cases (H), rev-vdW-DF2 was off by a mean 0.11 eV (24% of their mean size), and by 21% in the changes between them, which met our mark. The first figure is 42% in RPBE, 52% in BEEF-vdW and 23% in r²SCAN+rVV10. For the face's state against the deepest, beside the enthalpy of segregation, in 15 cases (C, S, Si and H), rev-vdW-DF2 was off by a mean 0.29 eV (23% of their mean size), and by 56% in the changes between them, which missed our mark. The first figure is 25% in RPBE, 25% in BEEF-vdW and 30% in r²SCAN+rVV10. Those on a lattice site were off by 0.70 eV (50%) and 0.75 eV (79%), against measurements that we had marked beforehand as weak.", "In random samples, the differences between a case's states and tops moved by a mean 0.01 eV (1% of their mean size) and at most 0.10 eV, in 174 cases, with two more k-points each way in rev-vdW-DF2. Lone atoms' formation energies then moved by a mean 0.01 eV (1% of their mean size) and at most 0.14 eV, in 171 cases. The Bader charges' grid wasn't tested.", "Our DFT code, a second code with its own datasets, differed on the energies between states and tops by a mean 0.02 eV (1% of their mean size) and at most 0.14 eV, in 122 cases, and in r²SCAN+rVV10 by a mean 0.02 eV (1% of their mean size) and at most 0.15 eV, in 122 cases. It didn't repeat the formation energies.", "On lattice sites, a larger slab moved those differences in rev-vdW-DF2 by a mean 0.11 eV (13% of their mean size) and at most 0.53 eV, in 18 cases, and the formation energies by a mean 0.09 eV (5% of their mean size) and at most 0.59 eV, in 20 cases.", "Between the atoms, a larger slab moved those differences in rev-vdW-DF2 by a mean 0.08 eV (4% of their mean size) and at most 0.37 eV, in 9 cases, and the formation energies by a mean 0.05 eV (4% of their mean size) and at most 0.20 eV, in 9 cases.", "With three times the starts, on the same potential, 1 of 119 states and 1 of 15 tops were new or over 0.05 eV lower."], "sites": [{"site_under_the_outermost_atoms_Å": 0.0, "the_guest_lies": "in the site", "formation_energy_eV": {"rev-vdW-DF2": -1.9, "RPBE": -1.41, "BEEF-vdW": -1.74, "r²SCAN+rVV10": -1.9, "range": "0.49 eV, 28% of their mean size", "signs": "agree"}, "energy_over_that_at_5.0_Å_eV": {"rev-vdW-DF2": -2.27, "RPBE": -2.33, "BEEF-vdW": -2.41, "r²SCAN+rVV10": -2.44, "range": "0.17 eV, 7% of their mean size", "signs": "agree"}, "in_rev-vdW-DF2": {"move_off_the_site_Å": 0.45, "height_over_the_clean_face's_outermost_atoms_Å": 0.44, "nearest_neighbours_Å": {"Si": [2.67], "Ti": [2.72, 2.79, 2.81, 3.01, 3.06]}, "bader_charge_e": -0.91, "largest_move_of_a_film_atom_Å": 0.11, "it_and_its_neighbours_Å": "Sb 0.00 0.00 0.44; Si 0.95 2.20 -0.74; Ti -2.38 -1.00 -0.43; Ti 0.63 -2.39 -0.86; Ti 2.68 0.15 -0.42; Ti -1.65 2.16 -0.85; Ti 0.08 0.21 -2.61"}}, {"site_under_the_outermost_atoms_Å": 0.7, "the_guest_lies": "in the site", "formation_energy_eV": {"rev-vdW-DF2": -0.9, "RPBE": -0.38, "BEEF-vdW": -0.65, "r²SCAN+rVV10": -0.79, "range": "0.52 eV, 76% of their mean size", "signs": "agree"}, "energy_over_that_at_5.0_Å_eV": {"rev-vdW-DF2": -1.27, "RPBE": -1.3, "BEEF-vdW": -1.32, "r²SCAN+rVV10": -1.33, "range": "0.06 eV, 5% of their mean size", "signs": "agree"}, "in_rev-vdW-DF2": {"move_off_the_site_Å": 0.6, "height_over_the_clean_face's_outermost_atoms_Å": -0.08, "nearest_neighbours_Å": {"Si": [2.56, 3.01], "Ti": [2.59, 2.7, 2.74, 2.76]}, "bader_charge_e": -0.86, "largest_move_of_a_film_atom_Å": 0.19, "it_and_its_neighbours_Å": "Sb 0.00 0.00 -0.08; Si -2.50 0.56 0.03; Ti 1.64 -1.98 -0.39; Ti 2.25 1.28 -0.85; Ti -0.75 2.61 -0.44; Ti -1.65 -2.09 -0.80; Si 0.13 1.67 -2.58"}}, {"site_under_the_outermost_atoms_Å": 3.4, "the_guest_lies": "in the site", "formation_energy_eV": {"rev-vdW-DF2": 0.45, "RPBE": 0.99, "BEEF-vdW": 0.76, "r²SCAN+rVV10": 0.62, "range": "0.54 eV, 77% of their mean size", "signs": "agree"}, "energy_over_that_at_5.0_Å_eV": {"rev-vdW-DF2": 0.08, "RPBE": 0.08, "BEEF-vdW": 0.08, "r²SCAN+rVV10": 0.08, "range": "0.00 eV, of values near zero", "signs": "agree"}, "in_rev-vdW-DF2": {"move_off_the_site_Å": 0.15, "height_over_the_clean_face's_outermost_atoms_Å": -3.26, "nearest_neighbours_Å": {"Si": [2.59, 2.62], "Ti": [2.61, 2.64, 2.66, 2.66, 2.69, 2.85, 2.91]}, "bader_charge_e": -1.02, "largest_move_of_a_film_atom_Å": 0.22, "it_and_its_neighbours_Å": "Sb 0.00 0.00 -3.26; Si -0.94 -2.29 -2.50; Ti -0.61 2.45 -2.56; Si 1.61 -1.07 -5.02; Ti -0.06 -0.29 -0.63; Ti 2.47 0.96 -3.13; Ti -0.14 1.06 -5.69; Ti -2.67 -0.22 -3.09; Ti 1.69 -2.20 -2.64; Ti -0.77 -2.11 -5.11"}}, {"site_under_the_outermost_atoms_Å": 5.0, "the_guest_lies": "in the site", "formation_energy_eV": {"rev-vdW-DF2": 0.37, "RPBE": 0.92, "BEEF-vdW": 0.67, "r²SCAN+rVV10": 0.54, "range": "0.55 eV, 88% of their mean size", "signs": "agree"}, "in_rev-vdW-DF2": {"move_off_the_site_Å": 0.13, "height_over_the_clean_face's_outermost_atoms_Å": -4.95, "nearest_neighbours_Å": {"Si": [2.6, 2.61], "Ti": [2.61, 2.67, 2.67, 2.69, 2.69, 2.85, 2.88]}, "bader_charge_e": -0.99, "largest_move_of_a_film_atom_Å": 0.19, "it_and_its_neighbours_Å": "Sb 0.00 0.00 -4.95; Si -0.07 -1.95 -3.23; Si 2.40 -0.64 -5.75; Ti -1.65 1.90 -5.66; Ti -2.26 -1.41 -5.11; Ti 1.73 2.03 -5.14; Ti 0.26 -0.14 -7.62; Ti -0.82 0.73 -2.49; Ti 0.76 -2.67 -5.59; Ti 2.14 -0.58 -3.11"}}], "run_times": ["rev-vdW-DF2 single points on a crystal at several volumes in VASP, 2 runs (2 to 8 atoms): 395 to 549 s each on 16 vCPUs (AMD EPYC, Intel Xeon).", "RPBE single points on a crystal at several volumes in VASP, 2 runs (2 to 8 atoms): 23 to 211 s each on 16 vCPUs (AMD EPYC, Intel Xeon).", "BEEF-vdW single points on a crystal at several volumes in VASP, 2 runs (2 to 8 atoms): 395 to 566 s each on 16 vCPUs (AMD EPYC, Intel Xeon).", "r²SCAN+rVV10 single points on a crystal at several volumes in VASP, 2 runs (2 to 8 atoms): 367 to 863 s each on 16 vCPUs (AMD EPYC).", "a search with the learned potential PET-MAD, 5 runs (80 atoms): 46 to 83 s each on 16 vCPUs (AMD EPYC, Intel Xeon).", "rev-vdW-DF2 relaxation of a slab in VASP, with the learned potential PET-MAD choosing the steps, 7 runs (80 atoms): 752 to 1,834 s each on 16 vCPUs (AMD EPYC, Intel Xeon).", "rev-vdW-DF2 single point on a slab in VASP, with Bader's charges by critic2, 6 runs (80 atoms): 989 to 4,116 s each on 16 vCPUs (AMD EPYC, Intel Xeon).", "RPBE, BEEF-vdW and r²SCAN+rVV10 single points on a slab in VASP, 5 runs (80 atoms): 3,947 to 6,242 s each on 16 vCPUs (AMD EPYC, Intel Xeon).", "rev-vdW-DF2 test for spin in VASP, 5 runs (80 atoms): 1,394 to 7,286 s each on 16 vCPUs (AMD EPYC, Intel Xeon).", "rev-vdW-DF2 relaxation of a molecule, and its single points in four functionals, in VASP, 2 runs (2 to 4 atoms): 132 to 213 s each on 16 vCPUs (AMD EPYC)."]}